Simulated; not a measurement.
{"material": "Pb(111) on AlPO₄(10−12) (berlinite structure)", "family": "metal films on oxides and halides", "design": {"metal": "Pb(111)", "substrate": "AlPO4(10-12)"}, "interface": "Pb(111) on AlPO₄(10−12) (berlinite structure)", "metal_structure": "fcc", "model": "A clean film on a clean face, at 0 K. It is strained to a common cell with at least six of its atoms to a layer, and never to a smaller one or a multiple of that, even where the two lattices match, so it usually meets the face at many different sites. The work of adhesion is the work to part them, or twice the metal's surface energy if that is less. The contact angle follows from it by the Young–Dupré equation.", "method": "r²SCAN+rVV10 with PAW, in the DFT code. The learned potential PET-MAD searched for the face's reconstruction and the film's placing, and DFT relaxed the lowest that it found, with the ceramic's lower half held and the film's outer layers rigid. There is no dipole correction. The search had left different reconstructions on the slab's top and its underside, and the film was laid on each. The first is the top's, and the second is the underside's, copied to the top. The work is counted from the more stable interface, which is the second, to the lower of the two bare slabs and of the two free films. The structures, the distances and the work before the sides relax are that interface's. The ceramic's surface energy is that of a slab with the lower of those two reconstructions on both sides, by r²SCAN+rVV10, with its own PAW datasets and a smooth cutoff centred on 540 eV. Each material's crystal, the ceramic's surface energy and the metal's were calculated once beforehand, and aren't among this design's timed runs. The crystals are from the DFT code, and a surface energy whose method isn't given above is from the DFT code.", "check_against_measurements": {"summary": "The work of adhesion was compared with published wetting, mostly read at second hand (Harding 1970, Ogino 1973, Li 1992, Gladkikh 2015, and others). Nearly all is of liquid drops, whose works were divided by 0.78, the median ratio of the liquids' measured tensions to the calculated surface energies. On 46 pairs, changes were 0.73 J/m² off, against 0.84 for predicting none, but changes of substrate alone were no better than predicting none, and Fe, Co and Ni on silica came out about 1 J/m² too low. So the least change is supported only for a change of metal. A single contact angle, fitted to all pairs, does better, at 0.60. Pairs that reacted in the laboratory were left out, though some are allowed here, such as Ti on MgO. The angle was not scored, and the height and the barrier are unchecked. Three pairs that were found later, on Y₂O₃ and BaTiO₃, were missed by 0.4 to 0.6 J/m², and leave those figures nearly as they are. Only 16 of the listed crystals were compared, so the rest are unchecked, as are films of Sb, Bi and compounds.", "properties": {"work of adhesion": {"bar": "missed, with an error in a change of 0.73 J/m² where at most 0.45 was allowed, and 73% of signs right where 80% were needed", "least_change_taken_as_resolved": "0.8 J/m²"}}, "failed": {"a work of adhesion's change between two substrates": "an error in a change of 0.68 J/m², against a bar of 0.45 and 0.60 for predicting no change"}}, "warnings": ["To fit the cell, the film is strained by over 7% in one direction, far more than a thick film would hold. The work to part is that strained film's, while the metal's surface energy, which sets the contact angle and caps the work of adhesion, is the unstrained one."], "caution": "Some of these results are doubtful; see the notes after them.", "work_of_adhesion_J_per_m2": 0.24, "work_to_part_J_per_m2": 0.24, "work_to_part_before_sides_relax_J_per_m2": 0.26, "work_to_part_by_PET_MAD_J_per_m2": 0.17, "given_back_as_sides_relax_J_per_m2": {"film": 0.0, "ceramic": 0.01}, "contact_angle_degrees": 118, "metal_surface_energy_J_per_m2": 0.47, "ceramic_surface_energy_mean_of_both_faces_J_per_m2": 1.08, "first_layer_above_highest_ceramic_atom_angstrom": null, "first_layer_to_nearest_ceramic_atom": null, "in_the_top_angstrom_of_a_cell_of_the_bare_face": "5 O, for the reconstruction under the film", "area_angstrom2": 135.0, "film_principal_strains": [0.0719, -0.0885], "angle_as_laid_between_film_shortest_in_plane_bond_and_face_shortest_repeat_degrees": 17.4, "k_mesh": [3, 2, 1], "electron_barrier_with_HSE06_edges_eV": 2.35, "ceramic_HSE06_gap_on_its_mesh_eV": 7.84, "barrier_range_over_the_middle_atoms_eV": 0.6, "barrier_definition": "The bulk's HSE06 conduction edge, lined up on the electrostatic potential at the slab's middle atoms, less the slab's r²SCAN+rVV10 Fermi level. The range is the span of those atoms' line-ups. That span is between single sites of a thin, relaxed slab, and isn't the mean's error. In 173 test designs the innermost atoms alone moved the mean by at most about 0.25 eV.", "crystals": ["AlPO₄ is indexed in P3221, with a = 4.892 Å, c = 10.889 Å, as DFT relaxed it. It started from the Crystallography Open Database's entry 9006404, which PET-MAD relaxed first."], "structure_relaxed_by_PET_MAD": {"cell_angstrom": [[3.269, -9.221, 0.0], [14.638, 0.0, 0.0], [0.0, 0.0, 31.379]], "elements": ["O", "O", "O", "O", "Al", "Al", "P", "P", "O", "O", "O", "O", "O", "O", "O", "O", "Al", "Al", "P", "P", "O", "O", "O", "O", "O", "O", "O", "O", "P", "P", "Al", "Al", "O", "O", "O", "O", "O", "O", "O", "O", "Al", "Al", "P", "P", "O", "O", "O", "O", "O", "O", "O", "O", "Al", "Al", "P", "P", "O", "O", "O", "O", "O", "O", "O", "O", "P", "P", "Al", "Al", "O", "O", "O", "O", "O", "O", "O", "O", "Al", "Al", "P", "P", "O", "O", "O", "O", "O", "O", "O", "O", "Al", "Al", "P", "P", "O", "O", "O", "O", "O", "O", "O", "O", "P", "P", "Al", "Al", "O", "O", "O", "O", "Pb", "Pb", "Pb", "Pb", "Pb", "Pb", "Pb", "Pb", "Pb", "Pb", "Pb", "Pb", "Pb", "Pb", "Pb", "Pb", "Pb", "Pb", "Pb", "Pb", "Pb", "Pb", "Pb", "Pb", "Pb", "Pb", "Pb", "Pb", "Pb", "Pb", "Pb", "Pb", "Pb", "Pb", "Pb", "Pb", "Pb", "Pb", "Pb", "Pb", "Pb", "Pb", "Pb", "Pb", "Pb", "Pb", "Pb", "Pb", "Pb", "Pb", "Pb", "Pb"], "positions_angstrom": [[14.556, -4.508, 5.5], [16.19, -9.118, 5.5], [7.607, -4.986, 5.698], [5.972, -0.375, 5.698], [6.12, -4.339, 6.578], [7.754, -8.949, 6.578], [13.408, -4.277, 6.524], [15.042, -8.887, 6.524], [9.631, -3.502, 6.206], [11.266, -8.113, 6.206], [4.038, -7.967, 6.301], [2.404, -3.357, 6.301], [12.474, -5.483, 6.6], [10.839, -0.872, 6.6], [5.075, -5.73, 6.672], [3.44, -1.119, 6.672], [17.453, -9.068, 6.848], [15.818, -4.457, 6.848], [8.536, -4.394, 6.794], [10.171, -9.005, 6.794], [12.492, -3.057, 6.367], [14.127, -7.667, 6.367], [6.528, -7.723, 6.532], [4.894, -3.112, 6.532], [14.327, -4.064, 7.758], [15.962, -8.674, 7.758], [7.432, -3.61, 7.563], [9.066, -8.22, 7.563], [5.172, -7.215, 7.008], [3.538, -2.605, 7.008], [10.898, -2.571, 6.966], [12.533, -7.181, 6.966], [9.191, -5.428, 7.722], [7.557, -0.817, 7.722], [16.612, -5.625, 7.93], [14.977, -1.015, 7.93], [4.978, -7.388, 8.524], [3.343, -2.778, 8.524], [10.481, -2.66, 8.684], [12.116, -7.27, 8.684], [9.054, -5.771, 9.461], [7.42, -1.161, 9.461], [14.74, -1.158, 9.464], [16.375, -5.768, 9.464], [12.875, -5.079, 9.555], [11.241, -0.469, 9.555], [5.719, -4.921, 9.564], [4.084, -0.31, 9.564], [13.861, -2.377, 9.752], [15.496, -6.988, 9.752], [8.105, -7.186, 9.836], [6.471, -2.576, 9.836], [4.72, -6.314, 9.888], [3.085, -1.703, 9.888], [10.406, -1.707, 9.888], [12.04, -6.318, 9.888], [15.644, -4.514, 9.94], [17.279, -9.124, 9.94], [8.134, -4.421, 10.132], [9.768, -9.032, 10.134], [3.076, -5.87, 10.199], [1.441, -1.259, 10.201], [10.627, -5.849, 10.143], [8.992, -1.24, 10.144], [6.693, -3.994, 10.329], [8.327, -8.605, 10.328], [14.024, -4.01, 10.272], [15.659, -8.62, 10.271], [10.899, -2.472, 11.138], [12.53, -7.087, 11.137], [5.176, -7.282, 11.308], [3.546, -2.672, 11.306], [6.373, -4.029, 11.867], [8.002, -8.639, 11.866], [13.715, -3.826, 12.057], [15.352, -8.436, 12.054], [10.57, -2.681, 12.832], [12.2, -7.301, 12.831], [4.915, -7.264, 12.815], [3.289, -2.655, 12.813], [13.933, -1.307, 12.249], [15.564, -5.914, 12.243], [8.935, -6.055, 12.051], [7.306, -1.444, 12.064], [4.186, -8.51, 13.319], [2.55, -3.896, 13.314], [9.642, -4.071, 13.451], [11.275, -8.685, 13.47], [6.274, -2.622, 12.924], [7.897, -7.228, 12.911], [13.561, -2.625, 12.983], [15.193, -7.233, 12.978], [4.061, -6.047, 13.167], [2.438, -1.434, 13.166], [11.194, -5.962, 13.339], [9.564, -1.349, 13.353], [6.275, -7.128, 13.529], [4.646, -2.523, 13.529], [12.15, -2.626, 13.594], [13.781, -7.237, 13.588], [9.711, -5.595, 13.307], [8.078, -0.991, 13.326], [2.373, -5.626, 13.243], [0.749, -1.018, 13.236], [14.639, -2.486, 14.117], [16.259, -7.089, 14.121], [7.261, -1.864, 14.338], [8.887, -6.465, 14.32], [20.92, -7.702, 17.105], [23.919, -9.833, 17.143], [15.071, -7.049, 17.029], [18.025, -9.095, 17.169], [21.032, -11.248, 17.124], [20.784, -4.168, 17.169], [9.154, -6.291, 17.172], [12.186, -8.458, 17.165], [15.198, -10.627, 17.06], [14.886, -3.435, 16.97], [17.895, -5.533, 17.188], [9.02, -2.75, 17.148], [12.064, -4.948, 17.136], [19.916, -5.991, 19.898], [22.91, -8.117, 19.934], [14.043, -5.302, 19.861], [17.007, -7.37, 19.91], [20.028, -9.513, 19.882], [23.037, -11.652, 19.911], [8.143, -4.558, 19.958], [11.181, -6.729, 19.953], [14.179, -8.864, 19.871], [17.168, -10.976, 19.878], [16.869, -3.809, 19.89], [11.286, -10.252, 19.933], [11.037, -3.184, 19.87], [19.081, -4.51, 23.018], [22.088, -6.638, 23.018], [13.2, -3.801, 23.018], [16.206, -5.929, 23.018], [19.213, -8.057, 23.018], [22.219, -10.185, 23.018], [7.318, -3.092, 23.018], [10.325, -5.22, 23.018], [13.331, -7.347, 23.018], [16.338, -9.475, 23.018], [19.344, -11.603, 23.018], [10.456, -8.766, 23.018], [13.462, -10.894, 23.018], [21.173, -8.293, 25.878], [24.18, -10.421, 25.878], [15.292, -7.584, 25.878], [18.298, -9.712, 25.878], [21.305, -11.84, 25.878], [21.042, -4.747, 25.878], [9.41, -6.874, 25.878], [12.416, -9.002, 25.878], [15.423, -11.13, 25.878], [15.16, -4.037, 25.878], [18.167, -6.165, 25.878], [9.279, -3.328, 25.878], [12.285, -5.456, 25.878]]}, "structure_relaxed_by_DFT": {"cell_angstrom": [[3.269, -9.221, 0.0], [14.638, 0.0, 0.0], [0.0, 0.0, 31.379]], "elements": ["O", "O", "O", "O", "Al", "Al", "P", "P", "O", "O", "O", "O", "O", "O", "O", "O", "Al", "Al", "P", "P", "O", "O", "O", "O", "O", "O", "O", "O", "P", "P", "Al", "Al", "O", "O", "O", "O", "O", "O", "O", "O", "Al", "Al", "P", "P", "O", "O", "O", "O", "O", "O", "O", "O", "Al", "Al", "P", "P", "O", "O", "O", "O", "O", "O", "O", "O", "P", "P", "Al", "Al", "O", "O", "O", "O", "O", "O", "O", "O", "Al", "Al", "P", "P", "O", "O", "O", "O", "O", "O", "O", "O", "Al", "Al", "P", "P", "O", "O", "O", "O", "O", "O", "O", "O", "P", "P", "Al", "Al", "O", "O", "O", "O", "Pb", "Pb", "Pb", "Pb", "Pb", "Pb", "Pb", "Pb", "Pb", "Pb", "Pb", "Pb", "Pb", "Pb", "Pb", "Pb", "Pb", "Pb", "Pb", "Pb", "Pb", "Pb", "Pb", "Pb", "Pb", "Pb", "Pb", "Pb", "Pb", "Pb", "Pb", "Pb", "Pb", "Pb", "Pb", "Pb", "Pb", "Pb", "Pb", "Pb", "Pb", "Pb", "Pb", "Pb", "Pb", "Pb", "Pb", "Pb", "Pb", "Pb", "Pb", "Pb"], "positions_angstrom": [[14.556, -4.508, 5.5], [16.19, -9.118, 5.5], [7.607, -4.986, 5.698], [5.972, -0.375, 5.698], [6.12, -4.339, 6.578], [7.754, -8.949, 6.578], [13.408, -4.277, 6.524], [15.042, -8.887, 6.524], [9.631, -3.502, 6.206], [11.266, -8.113, 6.206], [4.038, -7.967, 6.301], [2.404, -3.357, 6.301], [12.474, -5.483, 6.6], [10.839, -0.872, 6.6], [5.075, -5.73, 6.672], [3.44, -1.119, 6.672], [17.453, -9.068, 6.848], [15.818, -4.457, 6.848], [8.536, -4.394, 6.794], [10.171, -9.005, 6.794], [12.492, -3.057, 6.367], [14.127, -7.667, 6.367], [6.528, -7.723, 6.532], [4.894, -3.112, 6.532], [14.327, -4.064, 7.758], [15.962, -8.674, 7.758], [7.432, -3.61, 7.563], [9.066, -8.22, 7.563], [5.172, -7.215, 7.008], [3.538, -2.605, 7.008], [10.898, -2.571, 6.966], [12.533, -7.181, 6.966], [9.191, -5.428, 7.722], [7.557, -0.817, 7.722], [16.612, -5.625, 7.93], [14.977, -1.015, 7.93], [4.978, -7.388, 8.524], [3.343, -2.778, 8.524], [10.481, -2.66, 8.684], [12.116, -7.27, 8.684], [9.054, -5.771, 9.461], [7.42, -1.161, 9.461], [14.74, -1.158, 9.464], [16.375, -5.768, 9.464], [12.875, -5.079, 9.555], [11.241, -0.469, 9.555], [5.719, -4.921, 9.564], [4.084, -0.31, 9.564], [13.861, -2.377, 9.752], [15.496, -6.988, 9.752], [8.105, -7.186, 9.836], [6.471, -2.576, 9.836], [4.72, -6.314, 9.888], [3.085, -1.703, 9.888], [10.406, -1.707, 9.888], [12.04, -6.318, 9.888], [15.644, -4.514, 9.94], [17.279, -9.124, 9.94], [8.132, -4.415, 10.099], [9.767, -9.025, 10.1], [3.082, -5.866, 10.168], [1.447, -1.255, 10.167], [10.628, -5.838, 10.114], [8.994, -1.227, 10.115], [6.692, -3.993, 10.338], [8.328, -8.604, 10.336], [14.024, -4.01, 10.303], [15.659, -8.621, 10.304], [10.888, -2.477, 11.126], [12.523, -7.088, 11.125], [5.172, -7.278, 11.287], [3.528, -2.664, 11.294], [6.386, -4.029, 11.865], [8.021, -8.641, 11.863], [13.714, -3.828, 12.049], [15.348, -8.437, 12.049], [10.571, -2.667, 12.845], [12.207, -7.28, 12.845], [4.925, -7.265, 12.804], [3.288, -2.654, 12.812], [13.971, -1.307, 12.284], [15.605, -5.916, 12.277], [8.919, -6.047, 12.024], [7.288, -1.44, 12.033], [4.205, -8.513, 13.293], [2.571, -3.904, 13.303], [9.622, -4.056, 13.408], [11.258, -8.667, 13.413], [6.298, -2.629, 12.955], [7.928, -7.238, 12.943], [13.577, -2.631, 12.996], [15.211, -7.238, 12.994], [4.068, -6.051, 13.152], [2.43, -1.443, 13.168], [11.2, -5.919, 13.262], [9.567, -1.308, 13.27], [6.292, -7.119, 13.493], [4.657, -2.507, 13.496], [12.155, -2.624, 13.572], [13.79, -7.232, 13.573], [9.712, -5.579, 13.273], [8.077, -0.971, 13.284], [2.387, -5.636, 13.354], [0.749, -1.024, 13.367], [14.641, -2.551, 14.13], [16.275, -7.154, 14.128], [7.293, -1.845, 14.31], [8.926, -6.458, 14.296], [21.032, -7.77, 17.152], [24.006, -9.868, 17.21], [15.173, -7.128, 17.149], [18.186, -9.242, 17.088], [21.161, -11.336, 17.114], [20.898, -4.227, 17.203], [9.283, -6.386, 17.255], [12.319, -8.595, 17.21], [15.304, -10.654, 17.141], [15.049, -3.595, 17.088], [18.031, -5.661, 17.122], [9.191, -2.907, 17.193], [12.186, -5.025, 17.172], [19.984, -6.017, 19.914], [22.986, -8.158, 20.01], [14.103, -5.33, 19.957], [17.108, -7.444, 19.902], [20.11, -9.576, 19.867], [23.094, -11.677, 19.951], [8.236, -4.626, 19.998], [11.261, -6.804, 19.981], [14.246, -8.896, 19.978], [17.238, -10.989, 19.903], [16.963, -3.904, 19.882], [11.373, -10.34, 19.961], [11.131, -3.247, 19.931], [18.976, -4.432, 22.868], [21.983, -6.56, 22.868], [13.095, -3.722, 22.868], [16.101, -5.85, 22.868], [19.108, -7.978, 22.868], [22.114, -10.106, 22.868], [7.213, -3.013, 22.868], [10.22, -5.141, 22.868], [13.226, -7.269, 22.868], [16.233, -9.397, 22.868], [19.239, -11.525, 22.868], [10.351, -8.688, 22.868], [13.357, -10.816, 22.868], [21.068, -8.215, 25.728], [24.075, -10.343, 25.728], [15.186, -7.505, 25.728], [18.193, -9.633, 25.728], [21.2, -11.761, 25.728], [20.937, -4.668, 25.728], [9.305, -6.796, 25.728], [12.311, -8.924, 25.728], [15.318, -11.052, 25.728], [15.055, -3.959, 25.728], [18.062, -6.087, 25.728], [9.174, -3.25, 25.728], [12.18, -5.378, 25.728]]}, "notes_on_the_results": {"warnings": ["The face's reconstructions come from short searches, so the film or the bare face may prefer yet another.", "The film lies far from the ceramic, and its relaxation tested each atom's force but not the net pull on the film. So it may lie a little high, which would make the work to part a little low."], "why_null": "Values of first_layer_above_highest_ceramic_atom_angstrom and first_layer_to_nearest_ceramic_atom that aren't known to be sound are left out."}, "run_times": ["search of a film's placings with PET-MAD (160 atoms): 107 s on 16 vCPUs (Intel Xeon).", "r²SCAN+rVV10 relaxation of a slab, 5 runs (52 to 160 atoms): 33 to 331 s each on 16 vCPUs (AMD EPYC).", "r²SCAN+rVV10 single point of a bare slab, 2 runs (108 atoms): 108 to 187 s each on 16 vCPUs (Intel Xeon).", "r²SCAN+rVV10 single point of a bare film in the DFT code, 2 runs (52 atoms): 41 to 128 s each on 16 vCPUs (AMD EPYC, Intel Xeon).", "r²SCAN+rVV10 single point of a joined cell, 2 runs (160 atoms): 171 to 234 s each on 16 vCPUs (Intel Xeon).", "r²SCAN+rVV10 single point of a crystal (18 atoms): 4 s on 16 vCPUs (AMD EPYC).", "HSE06 single point of a crystal (18 atoms): 16 s on 16 vCPUs (Intel Xeon).", "search of a film's placings with PET-MAD (160 atoms): 139 s on 16 vCPUs (AMD EPYC).", "r²SCAN+rVV10 relaxation of a joined cell (160 atoms): 364 s on 16 vCPUs (AMD EPYC).", "r²SCAN+rVV10 relaxation of a bare slab, 2 runs (108 atoms): 104 to 124 s each on 16 vCPUs (AMD EPYC).", "r²SCAN+rVV10 relaxation of a bare film in the DFT code, 2 runs (52 atoms): 117 to 412 s each on 16 vCPUs (Intel Xeon)."]}